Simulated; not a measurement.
{"formula": "Ag2ZnF5", "space_group": "Cc", "property": "piezoelectric response", "method": {"name": "r²SCAN, from the Berry phases and stresses of strained cells, the Born charges and the vibrations at Γ, at 0 K", "program": "dft", "known_error": "In our tests of r²SCAN on three crystals like wurtzite, d₃₃ was 2 to 20% from the measured one, and a soft crystal's coefficients, or those whose electrons' and atoms' parts largely cancel, can be much further off; none of those tests was on a magnet."}, "notes": ["The remaining notes are on the crystal's structure and ground state.", "r²SCAN can choose the wrong magnetic order, or give one to a crystal that really has none."], "caution": "Some of these results are doubtful; see the notes after them.", "values": {"largest_longitudinal_e_C_per_m2": null, "largest_longitudinal_d_pC_per_N": null, "largest_shear_d_pC_per_N": null, "size_of_hydrostatic_d_pC_per_N": null, "largest_longitudinal_g_mV_m_per_N": null, "largest_thickness_coupling_k2_percent": null, "largest_shear_thickness_coupling_k2_percent": null, "largest_clamped_film_e31f_C_per_m2": null, "largest_harvesting_figure_GPa": null, "e_C_per_m2": null, "d_pC_per_N": null}, "structure": {"cell": {"a": 11.862, "b": 5.494, "c": 7.433, "beta": 116.28}, "sites": [["Ag", "4a", 0, 0.0047, 0], ["Ag", "4a", 0.18, 0.4784, 0.8236], ["Zn", "4a", 0.3155, 0.0116, 0.1145], ["F", "4a", 0.1269, 0.1952, 0.4358], ["F", "4a", 0.1946, 0.2744, 0.0996], ["F", "4a", 0.2946, 0.131, 0.845], ["F", "4a", 0.3782, 0.3048, 0.5863], ["F", "4a", 0.4706, 0.2189, 0.2335]], "relaxed_in": "r²SCAN", "starting_structure": "a calculated one from the Alexandria database"}, "ground_state": {"method": "r²SCAN", "program": "dft", "energy_above_hull_meV_per_atom": 39, "magnetic_order": "ferromagnetic", "kind_of_order_is_decided_in_this_method": false}, "notes_on_the_results": {"notes": ["Those differ slightly, which adds to the error of any difference between the runs, and can by itself fail a check.", "No reliable coefficients were found. A vibration at Γ is imaginary, at 38i cm⁻¹, so in r²SCAN the crystal would distort, unless zero-point motion or heat holds it. The response to a strain is given only at a minimum. That vibration's kinetic energy is 59% F and 40% Ag. Moving the atoms along the vibration at 38i cm⁻¹ would lower the space group to P1.", "The remaining notes are on the crystal's structure and ground state.", "The magnetic order is undecided, since the lowest states are too close to rank with confidence.", "Without a U, the gap in r²SCAN of a compound with moments on an open d shell can be several times too narrow."]}, "run_times": {"this_property": ["r²SCAN finite-difference Γ-point phonons with their ground state (16 atoms, 200 k-points, spin-polarised): 27 min on 16 vCPUs (Intel Xeon).", "r²SCAN single point with Berry-phase polarisation, 49 runs (16 atoms, 245 k-points, spin-polarised): 20 s to 1.9 min each on 16 vCPUs, summing to 51 min.", "HSE06 single point (16 atoms, 36 k-points, spin-polarised): 36 s on 16 vCPUs (AMD EPYC).", "HSE06 DFPT permittivity and Born charges with their ground state (16 atoms, 36 k-points, further k-points of its own for the field's response, spin-polarised): 4.7 min on 32 vCPUs (AMD EPYC).", "r²SCAN finite-difference Γ-point phonons with their ground state (16 atoms, 768 k-points, spin-polarised): 60 min on 16 vCPUs (AMD EPYC).", "Together these used 39 vCPU-hours."]}}